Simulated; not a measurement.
{"material": "amorphous C₅₃Si₂₅H₁₆N₆ at 2.309 g/cm³", "family": "covalent amorphous films", "design": {"base": "C", "second": "Si", "second_percent": 25, "third": "H", "third_percent": 16, "fourth": "N", "fourth_percent": 6, "packing": 86}, "nominal_atomic_percent": {"C": 53.0, "H": 16.0, "N": 6.0, "Si": 25.0}, "method": "One cell of this glass, which learned potentials quenched from the melt and DFT then relaxed. One cell's values scatter about the glass's. Springs hindered gas molecules from forming while it was hot, and where there is Si they also hinder any O from bonding to C or H. The density is an input. So fast a quench leaves far more dangling bonds than a real film has, and the composition may really crystallise or unmix. VASP then calculated the cells in r²SCAN+rVV10 at one k-point, without spin. A cell counts as relaxed if no force is over 0.15 eV/Å. A learned potential proposes how the ions follow a strain or a field, and directions in which it slides are pinned. That can leave one cell's modulus a fifth too high. The moduli are Voigt's averages, an upper bound. Neighbours are counted within 0.4 Å of the sum of their covalent radii but not across four-membered rings, and their means are over the atoms other than hydrogen. The mean bond length averages each kind of bond's median, and leaves out bonds to hydrogen. The formation energy is from the elements' crystals and molecules, whose runs had their own cutoff and k-meshes, with no correction. The electrons' responses are plain r²SCAN's. The spectrum is of independent electrons on a finer mesh, with the empty bands raised by HSE06's shift. The index is at 633 nm, from ε∞ in a finite field, with that spectrum's dispersion. A defect's absorption can pull a cell's index below √ε∞.", "check_against_measurements": {"summary": "Against measurements on deposited films, at their measured densities, this method's mean error, and its root-mean-square error in a change, were: Young's modulus 15% high and 31% (9 cases, and 4 with no value); index 31% high and 76% (10 cases, and 7 with no value); dielectric constant κ 4% low and 23% (13 cases, and 1 with no value). Over amorphous materials of all sorts, they were 1% high and 2% for 50 bond lengths, and 1% high and 13% for 53 coordination numbers. The index did no better than predicting no change. No formation energy or thermal conductivity was compared.", "properties": {"Young's modulus": {"bar": "missed, with an error in a change of 31%, against a bar of 22% and 143% for predicting no change", "least_change_taken_as_resolved": "37%"}, "dielectric constant κ": {"bar": "missed, with an error in a change of 23%, against a bar of 15% and 40% for predicting no change", "least_change_taken_as_resolved": "27%"}, "mean bond length": {"bar": "missed, with an error in a change of 2.7% among films, against a bar of 2% and 22% for predicting no change", "least_change_taken_as_resolved": "4%"}, "mean coordination number": {"bar": "missed, with an error in a change of 13% (15% among films), against a bar of 10% and 69% for predicting no change", "least_change_taken_as_resolved": "17%"}}, "failed": {"refractive index": "an error in a change of 76%, against a bar of 3.5% and 18% for predicting no change"}}, "atoms_in_the_cell": {"C": 62, "H": 19, "N": 7, "Si": 29}, "density_g_per_cm3": 2.309, "youngs_modulus_gpa": 163.395, "mean_coordination": 3.5, "mean_bond_length_angstrom": 1.742, "formation_energy_ev_per_atom": 0.273, "pressure_gpa": 0.957, "bulk_modulus_gpa": 111.903, "shear_modulus_gpa": 65.012, "hse06_gap_between_levels_at_gamma_ev": 0.494, "failures": ["It gave no response to a field. Its gap in r²SCAN is under 0.25 eV, which is too narrow for a finite field."], "structure_from_the_learned_potential": {"cubic_cell_side_angstrom": 10.643, "positions_angstrom": {"C": [[9.67, 7.265, 0.98], [0.296, 4.148, 7.058], [6.36, 10.088, 8.373], [2.596, 4.349, 1.563], [7.877, 7.162, 7.774], [3.019, 7.877, 7.715], [7.579, 1.508, 0.185], [0.675, 8.876, 0.312], [9.568, 2.371, 1.421], [2.03, 9.504, 0.402], [6.213, 1.144, 0.663], [9.004, 6.576, 1.983], [1.849, 0.143, 6.348], [7.832, 6.034, 8.622], [10.606, 9.066, 9.685], [6.341, 1.633, 3.805], [8.205, 6.191, 10.0], [0.266, 2.051, 5.435], [5.177, 1.428, 10.245], [9.479, 8.214, 9.332], [2.099, 5.114, 0.543], [5.067, 9.402, 5.823], [4.392, 6.932, 0.504], [5.406, 9.203, 8.778], [6.572, 5.84, 6.119], [7.67, 5.376, 0.37], [6.51, 2.973, 4.203], [3.5, 5.127, 8.553], [0.109, 2.972, 4.126], [0.748, 3.386, 5.978], [6.959, 4.643, 6.795], [7.462, 4.799, 8.082], [6.237, 10.538, 1.382], [4.075, 7.032, 2.065], [1.308, 3.795, 4.716], [10.372, 3.372, 8.092], [9.54, 10.101, 6.331], [8.468, 9.514, 7.22], [7.684, 4.727, 2.855], [7.132, 7.031, 6.567], [7.096, 9.864, 7.143], [0.55, 9.958, 8.804], [8.682, 8.322, 8.132], [3.041, 0.244, 7.046], [1.577, 6.119, 6.134], [6.329, 9.97, 5.909], [6.63, 3.791, 3.01], [8.772, 1.124, 1.016], [2.146, 2.9, 1.628], [9.302, 3.553, 4.356], [2.884, 9.038, 9.914], [1.475, 1.107, 5.247], [3.088, 8.087, 2.779], [0.215, 8.028, 1.263], [8.795, 4.773, 3.746], [0.465, 5.577, 6.882], [2.713, 7.846, 9.138], [5.164, 9.562, 1.365], [5.515, 2.143, 7.197], [8.01, 5.608, 1.696], [7.652, 1.946, 9.563], [9.131, 7.222, 10.293]], "H": [[4.312, 0.777, 10.326], [7.0, 4.565, 0.107], [5.303, 6.32, 0.445], [9.834, 2.896, 0.496], [4.798, 2.449, 10.32], [8.597, 2.238, 9.181], [4.58, 4.897, 8.586], [10.145, 3.822, 9.054], [8.924, 3.065, 1.954], [1.211, 4.673, 0.065], [10.046, 1.494, 8.755], [6.971, 7.65, 2.269], [9.196, 3.659, 5.441], [8.673, 2.719, 4.07], [2.127, 8.216, 7.143], [6.999, 7.902, 5.958], [8.561, 9.136, 1.466], [9.428, 0.556, 0.339], [7.586, 3.926, 8.709]], "N": [[0.698, 6.42, 3.459], [2.935, 0.32, 2.884], [9.534, 7.589, 4.996], [0.557, 9.371, 3.744], [7.928, 1.645, 5.994], [10.086, 2.058, 7.914], [8.379, 10.215, 3.781]], "Si": [[1.316, 0.292, 3.557], [0.524, 9.594, 7.036], [3.274, 9.683, 1.844], [3.272, 6.166, 6.97], [2.038, 2.331, 10.382], [3.059, 6.222, 10.054], [6.712, 2.934, 6.096], [9.647, 6.389, 3.696], [6.171, 1.369, 8.673], [4.879, 6.02, 5.181], [1.809, 5.523, 4.364], [0.484, 2.187, 2.439], [4.136, 9.313, 7.393], [8.041, 10.354, 2.063], [0.03, 7.282, 6.379], [9.525, 1.313, 6.41], [7.266, 0.471, 4.824], [3.693, 5.402, 2.973], [9.637, 9.295, 4.595], [4.683, 8.68, 10.361], [2.794, 2.528, 4.852], [2.807, 3.388, 8.56], [2.01, 0.137, 9.575], [1.188, 7.938, 2.851], [5.598, 8.112, 2.513], [5.739, 2.266, 2.223], [3.441, 1.984, 2.671], [3.774, 1.982, 6.911], [4.476, 8.298, 4.433]]}}, "structure_relaxed_by_dft": {"cubic_cell_side_angstrom": 10.643, "positions_angstrom": {"C": [[9.637, 7.292, 0.974], [0.305, 4.15, 7.074], [6.35, 10.069, 8.379], [2.577, 4.346, 1.57], [7.859, 7.169, 7.768], [3.031, 7.865, 7.736], [7.584, 1.512, 0.187], [0.637, 8.923, 0.319], [9.543, 2.38, 1.464], [1.996, 9.553, 0.41], [6.224, 1.125, 0.671], [8.982, 6.597, 1.974], [1.871, 0.118, 6.334], [7.811, 6.04, 8.626], [10.58, 9.097, 9.675], [6.314, 1.612, 3.802], [8.177, 6.203, 9.997], [0.294, 2.049, 5.458], [5.166, 1.418, 10.278], [9.466, 8.223, 9.317], [2.095, 5.125, 0.548], [5.083, 9.376, 5.828], [4.424, 6.929, 0.504], [5.45, 9.13, 8.82], [6.538, 5.838, 6.124], [7.647, 5.373, 0.374], [6.531, 2.952, 4.197], [3.521, 5.136, 8.54], [0.12, 2.997, 4.156], [0.776, 3.387, 6.003], [6.956, 4.638, 6.796], [7.46, 4.798, 8.08], [6.247, 10.509, 1.38], [4.095, 7.013, 2.065], [1.338, 3.8, 4.733], [10.389, 3.35, 8.114], [9.534, 10.089, 6.301], [8.442, 9.503, 7.199], [7.686, 4.729, 2.853], [7.108, 7.027, 6.563], [7.091, 9.886, 7.131], [0.55, 9.957, 8.782], [8.664, 8.327, 8.121], [3.076, 0.213, 7.027], [1.572, 6.147, 6.097], [6.328, 9.987, 5.889], [6.642, 3.786, 3.01], [8.781, 1.129, 1.015], [2.12, 2.889, 1.619], [9.328, 3.581, 4.407], [2.874, 9.067, 9.898], [1.498, 1.105, 5.238], [3.106, 8.088, 2.764], [0.189, 8.061, 1.256], [8.815, 4.774, 3.739], [0.451, 5.577, 6.893], [2.699, 7.824, 9.171], [5.17, 9.573, 1.418], [5.521, 2.121, 7.2], [7.997, 5.601, 1.689], [7.637, 1.971, 9.573], [9.108, 7.229, 10.285]], "H": [[4.309, 0.753, 10.363], [6.968, 4.567, 0.106], [5.352, 6.343, 0.423], [9.786, 2.965, 0.563], [4.775, 2.438, 10.366], [8.581, 2.264, 9.178], [4.624, 5.013, 8.544], [10.175, 3.793, 9.083], [8.881, 3.023, 2.043], [1.202, 4.702, 0.06], [10.039, 1.487, 8.771], [6.982, 7.665, 2.22], [9.233, 3.716, 5.494], [8.692, 2.741, 4.15], [2.139, 8.256, 7.182], [6.964, 7.893, 5.948], [8.556, 9.119, 1.39], [9.453, 0.575, 0.337], [7.605, 3.925, 8.706]], "N": [[0.69, 6.4, 3.406], [2.935, 0.325, 2.882], [9.549, 7.58, 4.989], [0.565, 9.367, 3.73], [7.938, 1.642, 5.957], [10.068, 2.044, 7.921], [8.377, 10.194, 3.744]], "Si": [[1.308, 0.294, 3.556], [0.534, 9.584, 7.006], [3.261, 9.689, 1.834], [3.254, 6.173, 6.955], [1.966, 2.329, 10.344], [3.067, 6.224, 10.054], [6.709, 2.923, 6.1], [9.633, 6.39, 3.682], [6.157, 1.359, 8.692], [4.859, 5.984, 5.171], [1.802, 5.536, 4.348], [0.477, 2.212, 2.462], [4.173, 9.28, 7.418], [8.065, 10.334, 2.029], [0.054, 7.274, 6.371], [9.524, 1.3, 6.392], [7.261, 0.46, 4.781], [3.686, 5.385, 2.975], [9.641, 9.286, 4.578], [4.656, 8.686, 10.363], [2.82, 2.527, 4.849], [2.94, 3.353, 8.619], [2.045, 0.114, 9.545], [1.193, 7.931, 2.829], [5.602, 8.082, 2.514], [5.762, 2.262, 2.22], [3.441, 1.994, 2.656], [3.78, 1.965, 6.901], [4.494, 8.28, 4.428]]}}, "run_times": ["melt and quenches on learned NEPs in LAMMPS, and an anneal on PET-MAD-S 1.6, 6 runs (109 to 117 atoms): 5,105 to 5,823 s each on 4 vCPUs (AMD EPYC).", "r²SCAN+rVV10 relaxation in VASP, 6 runs (109 to 117 atoms): 266 to 662 s each on 16 vCPUs (AMD EPYC, Intel Xeon).", "r²SCAN response to a field in VASP, with no result, 2 runs: 74 to 75 s each on 16 vCPUs (AMD EPYC).", "r²SCAN+rVV10 elastic constants in VASP, 6 runs (109 to 117 atoms): 655 to 1,419 s each on 16 vCPUs (AMD EPYC).", "HSE06 levels in VASP, 4 runs (111 to 117 atoms): 63 to 109 s each on 16 vCPUs (AMD EPYC, Intel Xeon).", "r²SCAN optical spectrum in VASP, 4 runs (111 to 117 atoms): 293 to 510 s each on 16 vCPUs (AMD EPYC, Intel Xeon).", "r²SCAN response to a field in VASP, 2 runs (111 to 116 atoms): 1,230 to 2,796 s each on 16 vCPUs (AMD EPYC, Intel Xeon).", "r²SCAN+rVV10 force constants in VASP, 2 runs (111 to 116 atoms): 684 to 894 s each on 16 vCPUs (AMD EPYC)."]}